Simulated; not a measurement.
{"formula": "Fe2V4O13", "space_group": "P2_1/c", "property": "Bader charges", "method": {"name": "r²SCAN+U (U = 2.5 eV on Fe and 1 eV on V), with Bader's analysis of the density", "program": "our DFT code", "known_error": "In our tests on over 100 crystals, our DFT code's and VASP's mean charges of an element differed by 0.01 e in the median, and by about 0.3 e at most, in perchlorates, where our DFT code's match a calculation with all the electrons."}, "notes": ["Sites are numbered by element in the order of the structure's list, and are given only where an element's atoms differ by 0.05 e or more.", "A Bader charge is not an oxidation state: in a salt it's usually smaller, and in an alloy it also counts how the atoms share the space.", "Our own script averages the atoms' charges, and gives any maximum of the density on a bond between two like atoms of a non-metal or metalloid to those atoms.", "The remaining notes are on the crystal's structure and ground state.", "In our tests on oxides, the gap in r²SCAN with a U missed measured ones by 0.5 eV on average, and was about as often too wide as too narrow.", "r²SCAN+U can choose the wrong magnetic order, or give one to a crystal that really has none."], "values": {"mean_charges_e": {"Fe": 2.04, "V": 2.32, "O": -1.03}, "charges_of_unlike_sites_e": {"O1": -1.13, "O2": -1.05, "O3": -1.01, "O4": -1.01, "O5": -0.98, "O6": -1.06, "O7": -0.98, "O8": -0.98, "O9": -0.98, "O10": -1.0, "O11": -1.0, "O12": -1.06, "O13": -1.12}, "mean_basin_volumes_Å3": {"Fe": 7.5, "V": 7.7, "O": 16.6}}, "structure": {"cell": {"a": 8.359, "b": 9.421, "c": 14.614, "beta": 102.63}, "sites": [["Fe", "4e", 0.193, 0.0006, 0.0073], ["Fe", "4e", 0.3052, 0.0011, 0.4837], ["V", "4e", 0.0418, 0.7097, 0.0919], ["V", "4e", 0.1405, 0.7405, 0.8239], ["V", "4e", 0.2538, 0.2237, 0.6721], ["V", "4e", 0.4683, 0.2134, 0.9057], ["O", "4e", 0.0084, 0.6178, 0.5464], ["O", "4e", 0.0571, 0.1668, 0.6845], ["O", "4e", 0.1386, 0.6157, 0.0243], ["O", "4e", 0.1414, 0.1371, 0.4116], ["O", "4e", 0.1602, 0.6155, 0.3902], ["O", "4e", 0.1579, 0.7136, 0.2093], ["O", "4e", 0.2326, 0.1156, 0.125], ["O", "4e", 0.28, 0.6196, 0.8702], ["O", "4e", 0.319, 0.1128, 0.6006], ["O", "4e", 0.3469, 0.6399, 0.5763], ["O", "4e", 0.3496, 0.116, 0.9588], ["O", "4e", 0.3872, 0.2245, 0.7834], ["O", "4e", 0.493, 0.1151, 0.4527]], "relaxed_in": "r²SCAN+U (U = 2.5 eV on Fe and 1 eV on V)", "starting_structure": "a measured one from the Crystallography Open Database"}, "ground_state": {"method": "r²SCAN+U", "program": "our DFT code", "energy_above_hull_meV_per_atom": 0, "magnetic_order": "antiferromagnetic"}, "notes_on_the_results": {"notes": ["The basins leave out 7% of the cell, where the density is under 0.001 electrons per bohr³."]}, "run_times": {"this_property": ["Our DFT code, r²SCAN+U single point with Bader charges (76 atoms, 36 k-points, spin-polarised): 12 min on 16 vCPUs (AMD EPYC)."]}}